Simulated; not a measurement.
{"formula": "Y3Cu3Si", "space_group": "C2/m", "property": "plasma frequency and Fermi velocity", "method": {"name": "r²SCAN", "program": "The DFT code and BoltzTraP2 26.3.1", "known_error": "In our tests on 28 metals, its plasma frequencies missed the measured ones by 13% in the median and were mostly too high, most of all in the magnets Fe and FeSn, at 1.7 and 2.6 times the measured."}, "notes": ["BoltzTraP2 interpolated the bands from 1710 irreducible k-points. The sums over the Fermi surface are at 300 K, without spin–orbit coupling. The plasma frequency is Drude's, unscreened. All electrons are taken to have one mean free path λ, which isn't calculated. Correlations that make electrons heavier are left out."], "values": {"plasma_frequency_eV": 2.67, "rms_fermi_velocity_1e5_m_per_s": 2.89, "resistivity_times_mean_free_path_1e-16_ohm_m2": 21.4, "lowest_plasma_frequency_eV": 1.85, "highest_plasma_frequency_eV": 3.62, "resistivity_times_mean_free_path_along_best_axis_1e-16_ohm_m2": 12.5, "resistivity_times_mean_free_path_along_worst_axis_1e-16_ohm_m2": 38.8}, "structure": {"cell": {"a": 10.133, "b": 4.076, "c": 14.492, "beta": 109.11}, "sites": [["Y", "4i", 0.0417, 0, 0.3932], ["Y", "4i", 0.1019, 0, 0.9197], ["Y", "4i", 0.2538, 0, 0.2352], ["Cu", "4i", 0.3603, 0, 0.4595], ["Cu", "4i", 0.397, 0, 0.9221], ["Cu", "4i", 0.4525, 0, 0.7631], ["Si", "4i", 0.2519, 0, 0.6104]], "relaxed_in": "r²SCAN", "starting_structure": "a calculated one from the Alexandria database"}, "ground_state": {"method": "r²SCAN", "program": "dft", "energy_above_hull_meV_per_atom": 43, "magnetic_order": "none"}, "notes_on_the_results": {"notes": ["The plasma frequency is 3.62 eV along b, 2.19 at 10° from [101] and 1.85 at 12° from [10−1], with a root mean square of 2.67. On their own k-mesh, these sums have 0.66 states per eV and atom at the Fermi level.", "The resistivity times λ is 12.5 × 10⁻¹⁶ Ω m² along b, 29.4 at 4° from [101] and 38.8 at 18° from [10−1], with a harmonic mean of 21.4."]}, "run_times": {"this_property": ["r²SCAN single point with band energies, 8 runs (14 atoms, 192 k-points): from 24 s to 2.7 min (both of those: bands at 320 k-points) on 16 vCPUs, summing to 7.0 min.", "BoltzTraP2, band interpolation and Boltzmann transport, 4 runs (14 atoms): from 2 s (9 bands, 82 irreducible k-points) to 13 s (10 bands, 1,710 irreducible k-points) on 4 vCPUs (AMD EPYC), summing to 21 s.", "Together these used 1.9 vCPU-hours."]}}